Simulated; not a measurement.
{"formula": "RbMgBO3", "space_group": "P2_13", "property": "lattice thermal conductivity", "of": {"temperature_K": 600}, "method": {"name": "the phonons' Boltzmann equation with three-phonon, four-phonon and isotope scattering, and wave-like tunnelling between branches, on forces from r²SCAN", "program": "The DFT code, phono3py 4.13 and FourPhonon 1.3, with our own scripts for the force constants", "known_error": "In our test of r²SCAN near 300 K on 7 crystals with such strongly damped phonons, it was typically a factor of 1.4 from the measured value, and mostly too low."}, "notes": ["The crystal is taken as perfectly ordered, and any mixing of its elements on one kind of site, as in a solid solution, would usually lower the conductivity, and greatly if their masses differ widely.", "The conductivity is a mean over directions, for the perfect lattice as it is at 0 K, whether or not that survives to this temperature.", "The force constants were fitted to the forces in 58 randomly displaced supercells, with Born charges found by perturbation theory with r²SCAN.", "The strongest bonds set the cubic forces' share, which says little of a loosely held atom.", "The carriers' medians are weighted by the heat that each mode carries, and that of the free path needn't be the product of the other two. These medians follow whichever modes still carry the heat, so more scattering can raise them.", "Branches are counted from the lowest at each wavevector.", "The phonons' mesh has 343 wavevectors, and a listed mode's share of the heat is that of all its equivalent wavevectors together. The modes nearest Γ also stand for the longer waves that the mesh misses, so their shares, and those of the lowest frequencies, depend on the mesh. The four-phonon rates are sampled at random, so the lifetime and share of a mode that is scattered mostly that way can be far off.", "Tunnelling between branches is in the conductivity, and is left out of the shares of the heat and of the medians.", "Wavevectors q are in the reciprocal axes of the conventional cell.", "The remaining notes are on the crystal's structure and ground state.", "The gap in r²SCAN is typically 20 to 30% too narrow, by our tests."], "caution": "Some of these results are doubtful; see the notes after them.", "structure": {"cell": {"a": 6.936}, "sites": [["Rb", "4a", 0.1079, 0.1079, 0.1079], ["Mg", "4a", 0.39, 0.39, 0.39], ["B", "4a", 0.8531, 0.8531, 0.8531], ["O", "12b", 0.0002, 0.347, 0.7797]], "relaxed_in": "r²SCAN", "starting_structure": "a calculated one from the Materials Project"}, "values": {"conductivity_W_per_m_K": 1.2, "isotopically_pure_conductivity_W_per_m_K": 1.2, "conductivity_in_100_nm_grains_W_per_m_K": 1.1, "frequency_below_which_heat_is_carried_in_100_nm_grains_cm-1": {"50%": 49, "90%": 182}, "percent_of_heat_by_the_lowest_three_branches_in_100_nm_grains": 77, "lattice_thermal_diffusivity_mm2_per_s": 0.47, "isochoric_heat_capacity_MJ_per_m3_K": 2.6, "heat_carriers": {"median_free_path_nm": 10, "median_speed_km_per_s": 2.5, "median_lifetime_ps": 3.1, "percent_of_heat_capacity_that_carries_half_the_heat": 0.36}, "frequency_below_which_heat_is_carried_cm-1": {"50%": 44, "90%": 161}, "percent_of_heat_by_frequency_cm-1": {"0 to 50": 54, "50 to 100": 32, "100 to 150": 3, "150 to 200": 4, "200 to 250": 2, "250 to 300": 2, "over 300": 3}, "percent_of_heat_by_branch": {"1": 28, "2": 27, "3": 26, "4": 3, "5": 0, "6": 0, "7 to 72": 16}, "modes_that_carry_the_most_heat": [{"branch": 3, "at": "q = (1/7, 0, 0)", "equivalent_wavevectors": 6, "frequency_cm-1": 35, "speed_km_per_s": 5.0, "lifetime_ps": 9.9, "percent_of_heat": 12.6}, {"branch": 2, "at": "q = (1/7, 0, 0)", "equivalent_wavevectors": 6, "frequency_cm-1": 21, "speed_km_per_s": 2.9, "lifetime_ps": 16, "percent_of_heat": 7.3}, {"branch": 1, "at": "q = (1/7, 0, 0)", "equivalent_wavevectors": 6, "frequency_cm-1": 20, "speed_km_per_s": 2.9, "lifetime_ps": 15, "percent_of_heat": 6.7}, {"branch": 3, "at": "q = (1/7, 1/7, 0)", "equivalent_wavevectors": 12, "frequency_cm-1": 51, "speed_km_per_s": 4.7, "lifetime_ps": 3.3, "percent_of_heat": 6.4}, {"branch": 2, "at": "q = (1/7, 1/7, 0)", "equivalent_wavevectors": 12, "frequency_cm-1": 29, "speed_km_per_s": 2.8, "lifetime_ps": 7.7, "percent_of_heat": 5.4}, {"branch": 1, "at": "q = (1/7, 1/7, 0)", "equivalent_wavevectors": 12, "frequency_cm-1": 25, "speed_km_per_s": 2.5, "lifetime_ps": 8.5, "percent_of_heat": 4.8}, {"branch": 2, "at": "q = (1/7, 1/7, 1/7)", "equivalent_wavevectors": 8, "frequency_cm-1": 33, "speed_km_per_s": 2.6, "lifetime_ps": 7.2, "percent_of_heat": 2.6}, {"branch": 3, "at": "q = (1/7, 1/7, 1/7)", "equivalent_wavevectors": 8, "frequency_cm-1": 61, "speed_km_per_s": 4.3, "lifetime_ps": 2.4, "percent_of_heat": 2.3}], "heat_capacity_weighted_anharmonic_linewidth_percent_of_frequency": 7.0, "cubic_forces_at_classical_thermal_displacements_percent_of_harmonic": 20, "four_phonon_percent_of_heat_carrying_phonons_scattering": 16, "tunnelling_percent_of_conductivity": 37}, "ground_state": {"method": "r²SCAN", "program": "dft", "energy_above_hull_meV_per_atom": 0, "magnetic_order": "none"}, "notes_on_the_results": {"notes": ["The conductivity would be 13% higher without four-phonon scattering, and unchanged in the relaxation-time approximation.", "Our own correction for the longest sound waves, which phono3py's mesh samples poorly, gives 12% of the conductivity.", "The grains' walls are taken to scatter every phonon. The conductivity in grains includes 0.45 W/(m K) of tunnelling, which was calculated again with the walls' scattering added to the modes' widths.", "Tunnelling isn't calculated again for the mean values without four-phonon scattering and with one isotope of each element, but is held at 0.45 W/(m K).", "By the fitted force constants, the lowest optical mode at Γ is 83 cm⁻¹, with 96% of its kinetic energy on Rb; and the lowest mode of the waves that double the cell, at X, is 63 cm⁻¹, moving the atoms mostly across the wavevector, with 70% of its kinetic energy on Rb and 18% on O. A mode can be low because its atoms are heavy, so these shares needn't show which atom is held most loosely.", "At 600 K its phonons are strongly damped. Heat then also shifts their frequencies, which is left out, and can change the value by a third or more.", "A separate calculation of its harmonic spectrum, by frozen waves, found no imaginary mode at its own wavevectors."]}, "run_times": {"this_property": ["Drawing of randomly displaced supercells: 3 s on 4 vCPUs (AMD EPYC).", "r²SCAN single point, 62 runs: from 7 s (72 atoms, 4 k-points) to 27 s (120 atoms, 2×2×2 k-mesh) on 16 vCPUs, summing to 13 min.", "r²SCAN DFPT permittivity and Born charges with their ground state (24 atoms, 32 k-points, further k-points of its own for the field's response): 11 s on 16 vCPUs (AMD EPYC).", "phono3py and FourPhonon, phonon Boltzmann transport with three-phonon scattering and randomly sampled four-phonon processes, after a fit of force constants to given forces (24 atoms, 343 three-phonon q-points): 3.0 min on 16 vCPUs (AMD EPYC).", "Together these used 4.4 vCPU-hours."]}}